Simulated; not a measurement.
{"formula": "TlMoHCl6", "space_group": "P1", "property": "band gap", "method": {"name": "HSE06, without phonons or spin–orbit coupling", "program": "dft", "known_error": "In our one test on a magnet of a 4d or 5d metal HSE06's gap was about 2 eV wider than the measured one, and in 44 magnetic insulators of 3d metals it missed by 0.7 eV on average."}, "notes": ["Whether the gap is direct is judged in the zone of the magnetic cell, which is twice as large as the crystal's primitive cell and folds its bands.", "Spin–orbit coupling, which is left out, may narrow this gap.", "In our tests on 202 insulators with thallium, it took 0.15 eV off the gap in the median, and up to 1.0.", "An atomic sphere holds only a third to three quarters of a 4d or 5d ion's spin.", "The remaining notes are on the crystal's structure and ground state.", "r²SCAN+U+rVV10 can choose the wrong magnetic order, or give one to a crystal that really has none."], "caution": "The crystal's structure or ground state is in some doubt; see the notes after the results.", "structure": {"cell": {"a": 6.155, "b": 6.211, "c": 6.698, "alpha": 97.3, "beta": 100.68, "gamma": 111.15}, "sites": [["Tl", "1a", 0, 0, 0], ["Mo", "1a", 0.8778, 0.38, 0.4816], ["H", "1a", 0.8473, 0.8563, 0.4749], ["Cl", "1a", 0.1987, 0.6671, 0.7425], ["Cl", "1a", 0.0941, 0.1189, 0.4993], ["Cl", "1a", 0.6517, 0.6449, 0.4691], ["Cl", "1a", 0.5624, 0.0877, 0.2087], ["Cl", "1a", 0.6801, 0.22, 0.7283], ["Cl", "1a", 1.0589, 0.5396, 0.2209]], "relaxed_in": "r²SCAN+U+rVV10 (U = 2.7 eV on Mo)", "starting_structure": "a calculated one from the Alexandria database"}, "values": {"band_gap_eV": 1.57, "gap_type": "indirect", "least_direct_gap_eV": 1.78, "band_gap_with_spin_orbit_eV": null, "sizes_of_the_largest_moments_within_atomic_spheres_μB": {"Mo": 1.35}}, "ground_state": {"method": "r²SCAN+U+rVV10", "program": "dft", "energy_above_hull_meV_per_atom": 71, "band_gap_eV": 1.18, "band_gap_with_spin_orbit_eV": 1.18, "magnetic_order": "antiferromagnetic"}, "notes_on_the_results": {"notes": ["HSE06 with spin–orbit coupling isn't set up here for magnets. The change that the coupling makes in r²SCAN+U+rVV10 would leave a gap of 1.57 eV, but what it does to this partly filled shell there needn't hold in HSE06.", "The remaining notes are on the crystal's structure and ground state.", "The crystal's relaxation moved far from the starting structure.", "The gap in r²SCAN+U+rVV10 may be too narrow, but a U on Mo or W can also open a gap in a crystal that is really a metal."]}, "run_times": {"this_property": ["HSE06 single point with band energies, 2 runs (18 atoms, 18 k-points, bands at 7 k-points, spin-polarised): 91 s to 2.7 min each on 16 vCPUs (Intel Xeon).", "PBEsol+U single point, 2 runs (18 atoms, 8 k-points, spin-polarised): 12 to 14 s each on 4 vCPUs (Intel Xeon).", "PBEsol+U search for the lowest filling of the orbitals (18 atoms, 8 k-points, spin-polarised, light settings): 82 s on 4 vCPUs (Intel Xeon).", "Together these used 75 vCPU-minutes."]}}